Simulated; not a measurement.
{"formula": "MgMoF6", "space_group": "C2/m", "property": "relaxed structure and formation energy", "method": {"name": "r²SCAN+U+rVV10 (U = 2.7 eV on Mo)", "program": "dft", "known_error": "On oxides and halides with a U in our tests, it missed measured formation enthalpies by 0.03 eV per atom and volumes by 2% on average; but in 131 F-rich crystals, r²SCAN+rVV10, mostly without a U, made every volume smaller than the measured one, by 6% on average. Its competing phases and elements may have used any of our builds. Put on one zero, their energies agreed within 0.13 meV per atom in nine of ten, but about one magnetic run in fifty ended in another state."}, "notes": ["A learned potential took the relaxation's first steps, and DFT finished it. No distortion of lower symmetry was looked for, except any that an order of spins or orbitals brings, so the crystal may be unstable against one.", "The hull is built from a list of measured and predicted phases of these elements, in the same method. Most of those were relaxed by a learned potential and then loosely by DFT, which in a few left the potential's cell as it was.", "The energies of the metals with a U, and of O₂, F₂ and Cl₂, each have a shift that is fitted to measured formation enthalpies.", "In our tests on fluorides of Cr and Co, the method favoured the metal's higher valence by about 0.2 eV per metal atom, which bears on the energy above the hull.", "A label such as F1 counts that element's sites, in the structure's order.", "The formation energy is relative to hcp Mg, Mo's fitted energy and F₂'s fitted energy.", "Its gap is called direct or indirect in the zone of the magnetic cell, which is twice as large as the crystal's primitive cell and folds its bands.", "r²SCAN+U+rVV10 can choose the wrong magnetic order, or give one to a crystal that really has none."], "caution": "Some of these results are doubtful; see the notes after them.", "values": {"formation_energy_eV_per_atom": -3.103, "energy_above_hull_meV_per_atom": 59, "band_gap_eV": 1.9, "gap_is_direct": false, "least_direct_gap_eV": 1.92, "density_g_per_cm3": 3.9, "volume_Å3_per_atom": 12.46, "magnetic_order": "antiferromagnetic", "kind_of_order_is_decided_in_this_method": true, "net_moment_μB_per_formula_unit": 0.0, "dimensions_of_bonding": 2, "is_polar": false, "nearest_neighbours_Å": {"Mo–F": 1.94, "Mg–F": 1.96}, "neighbours": {"Mg": "6 F (2 at 1.96 and 4 at 2.00 Å) [MgF₆ octahedron, angles 76 to 104°]", "Mo": "6 F (2 at 1.94 and 4 at 1.98 Å) [MoF₆ octahedron, angles 76 to 104°]", "F1": "1 Mo at 1.94 Å and 1 Mg at 1.96 Å", "F2": "1 Mo at 1.98 Å and 1 Mg at 2.00 Å"}, "shortest_distances_of_other_pairs_Å": {"Mg–Mo": 3.14}, "lowest_mixture_of_other_formulas": [{"formula": "MgMo2F12", "space_group": "P-1", "share_of_atoms": 0.469, "formation_energy_eV_per_atom": -2.874, "structure_is_by_analogy": true}, {"formula": "MgF2", "space_group": "P4_2/mnm", "share_of_atoms": 0.281, "formation_energy_eV_per_atom": -3.853, "structure_is_from": "the Materials Project"}, {"formula": "MoF3", "space_group": "R-3c", "share_of_atoms": 0.25, "formation_energy_eV_per_atom": -2.793, "structure_is_from": "the Materials Project"}], "energy_above_that_mixture_meV_per_atom": 26}, "structure": {"cell": {"a": 5.009, "b": 8.136, "c": 5.009, "beta": 102.42}, "sites": [["Mg", "2a", 0, 0, 0], ["Mo", "2d", 0, 0.5, 0.5], ["F", "4i", 0.2526, 0, 0.7493], ["F", "8j", 0.2489, 0.3492, 0.7474]], "relaxed_in": "r²SCAN+U+rVV10 (U = 2.7 eV on Mo)", "before_relaxation": {"source": "a calculated one from the Alexandria database", "space_group": "C2/m", "cell": {"a": 5.092, "b": 8.777, "c": 5.088, "beta": 103.18}, "sites": [["Mg", "2a", 0, 0, 0], ["Mo", "2d", 0, 0.5, 0.5], ["F", "4i", 0.2525, 0, 0.7492], ["F", "8j", 0.2485, 0.3548, 0.7473]]}}, "notes_on_the_results": {"notes": ["Through its 6 F, Mg shares edges with 2 Mo, and corners with 2 Mo. Through its 6 F, Mo shares edges with 2 Mg, and corners with 2 Mg.", "The strongest bonds, judged by their lengths, form layers, and the shortest contact between those is F–F at 2.84 Å.", "The crystal lies 59 meV per atom above another structure of this formula, one from the Materials Project in space group R-3. That structure has a formation energy of −3.162 eV per atom and 12.7 Å³ per atom, and is listed with 8 atoms in its primitive cell. On its own mesh of k-points, that structure's gap is 2.0 eV in r²SCAN+U+rVV10 (a full calculation may find another magnetic order, and a gap that differs by about 1 eV).", "Occupations of the d shells' natural orbitals, out of 1 for each spin, with U = 2.7 eV on Mo: Mo, majority 0.98, 0.97, 0.29, 0.28, 0.23 and minority 0.27, 0.26, 0.19, 0.13, 0.12.", "The electrons with a U may settle in several states, and this is the lowest that a search found in this cell.", "The gap in r²SCAN+U+rVV10 may be too narrow, but a U on Mo or W can also open a gap in a crystal that is really a metal."]}, "run_times": {"relaxation_and_ground_state": ["The learned potential PET-MAD, first guess at the structure, which DFT may not use (8 atoms): 13 s on 4 vCPUs (Intel Xeon).", "r²SCAN+U+rVV10 single point, 12 runs: from 4 s (8 atoms, 96 k-points, spin-polarised, light settings) to 15 s (16 atoms, 30 k-points, spin-polarised, light settings) on 4 vCPUs, summing to 2.1 min.", "r²SCAN+U+rVV10 single point, 9 runs (spin-polarised, light settings): from 4 s (16 atoms, 48 k-points) to 20 s (16 atoms, 144 k-points) on 16 vCPUs, summing to 88 s.", "r²SCAN+U+rVV10 search for the lowest filling of the orbitals, 2 runs (spin-polarised, light settings): 6 s (16 atoms, 12 k-points) and 17 s (8 atoms, 3×3×3 k-mesh) on 4 vCPUs (AMD EPYC).", "r²SCAN+U+rVV10 relaxation, 6 runs (spin-polarised): from 12 s (16 atoms, 48 k-points, 2 steps) to 22 s (16 atoms, 243 k-points, 2 steps) on 16 vCPUs (Intel Xeon), summing to 1.8 min.", "r²SCAN+U+rVV10 single point with band energies, 2 runs (16 atoms, 243 k-points, spin-polarised): 15 s (bands at 10 k-points) and 27 s (bands at 79 k-points) on 16 vCPUs.", "Together these used 74 vCPU-minutes."]}}